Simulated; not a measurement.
{"formula": "C4H7AgN2O3", "space_group": "C222_1", "property": "band gap", "method": {"name": "HSE06, without phonons or spin–orbit coupling, but for the values that name the coupling", "program": "dft", "known_error": "In our tests on crystals other than halides to which it gave 4 to 6 eV, HSE06 missed 14 measured band gaps by 0.4 eV on average, nearly always too narrow, and 28 edges of absorption by as much, either way."}, "notes": ["Coordinates of k are in the reciprocal axes of the conventional cell."], "structure": {"cell": {"a": 7.411, "b": 7.745, "c": 21.034}, "sites": [["Ag", "8c", 0.1105, 0.038, 0.4276], ["C", "8c", 0.0059, 0.4245, 0.5746], ["C", "8c", 0.1918, 0.4244, 0.7036], ["C", "8c", 0.195, 0.4975, 0.5868], ["C", "8c", 0.2211, 0.4367, 0.3459], ["O", "8c", 0.0136, 0.2946, 0.9592], ["O", "8c", 0.1214, 0.5148, 0.9012], ["O", "8c", 0.1294, 0.2814, 0.6884], ["N", "8c", 0.162, 0.1242, 0.0695], ["N", "8c", 0.233, 0.4667, 0.7633], ["H", "8c", 0.1232, 0.3339, 0.3365], ["H", "8c", 0.144, 0.1197, 0.8407], ["H", "8c", 0.1698, 0.2309, 0.098], ["H", "8c", 0.1807, 0.1735, 0.025], ["H", "8c", 0.2048, 0.3892, 0.4442], ["H", "8c", 0.19, 0.39, 0.7991], ["H", "8c", 0.2162, 0.0852, 0.7247]], "relaxed_in": "r²SCAN+rVV10", "starting_structure": "a measured one from the Crystallography Open Database"}, "values": {"band_gap_eV": 4.96, "gap_type": "direct", "valence_top_at": "Γ", "conduction_bottom_at": "Γ", "least_direct_gap_eV": 4.96, "band_gap_with_spin_orbit_eV": 4.95}, "ground_state": {"method": "r²SCAN+rVV10", "program": "dft", "energy_above_hull_meV_per_atom": 153, "band_gap_eV": 3.81, "magnetic_order": "none"}, "notes_on_the_results": {"notes": ["The conduction bands are as low at a point near k = (0.2, 0, 0), to within 0.01 eV.", "The gap with spin–orbit coupling is HSE06's, less the 0.01 eV that the coupling takes from the gap in r²SCAN on this structure.", "The remaining notes are on the crystal's structure and ground state.", "Its volume ends 6% smaller than in the measured structure from which it began. The calculation leaves out thermal and zero-point expansion."]}, "run_times": {"this_property": ["HSE06 single point with band energies (68 atoms, 15 k-points, bands at 6 k-points): 77 s on 16 vCPUs (AMD EPYC).", "r²SCAN single point, 2 runs (68 atoms): 12 s (18 k-points) and 23 s (64 k-points) on 16 vCPUs (AMD EPYC).", "r²SCAN single point with band energies, 2 runs (68 atoms, 18 k-points): 23 s (bands at 17 k-points) and 38 s (bands at 49 k-points) on 16 vCPUs (AMD EPYC).", "r²SCAN+SOC single point with band energies (68 atoms, 18 k-points, with a search for the band edges over many further k-points): 2.9 min on 16 vCPUs (AMD EPYC).", "Together these used 92 vCPU-minutes.", "Of these, the runs added for a study of the band edges with spin–orbit coupling (methods run: r²SCAN, r²SCAN+SOC) used 71 vCPU-minutes.", "A calculation may also rest on runs that weren't added for it."]}}